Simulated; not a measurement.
{"formula": "Ba3SrF8", "space_group": "I4/mmm", "property": "dielectric response", "method": {"name": "r²SCAN perturbation theory, at 0 K", "program": "dft", "known_error": "In our tests against measurements, in r²SCAN, electronic permittivities of main-group and closed-shell compounds were typically 4% too high (65 crystals), and static ones under 20 were 4% off (85, mostly measured at room temperature)."}, "notes": ["The indices and the reflectance, at normal incidence, hold well below the gap and above the vibrations, and the polarisability is by Clausius and Mossotti's relation.", "Tensors have x along a and y in the plane of a and b, and a Born tensor is that of the atom at its site's listed position, with a row for each direction of the field. An element's sites are numbered in the structure's order.", "The listed frequencies are harmonic, at Γ and transverse, with each degenerate set given once. Stability away from Γ wasn't calculated.", "The remaining notes are on the crystal's structure and ground state.", "The gap of a halide in r²SCAN is typically 25 to 35% too narrow, by our tests."], "values": {"static_permittivity": 7.53, "electronic_permittivity": 2.25, "ionic_permittivity": 5.28, "refractive_index": 1.5, "principal_refractive_indices": [1.5, 1.5, 1.5], "birefringence": 0.0, "reflectance_below_the_gap": 0.04, "electronic_polarisability_Å3_per_formula_unit": 15.9, "static_permittivity_tensor": [[7.53, 0, 0], [0, 7.53, 0], [0, 0, 7.52]], "electronic_permittivity_tensor": [[2.25, 0, 0], [0, 2.25, 0], [0, 0, 2.25]], "born_charges_e": [{"site": "Ba1", "mean": 2.58, "tensor": [[2.6, 0, 0], [0, 2.6, 0], [0, 0, 2.54]]}, {"site": "Ba2", "mean": 2.57, "tensor": [[2.56, 0, 0], [0, 2.56, 0], [0, 0, 2.59]]}, {"site": "Sr", "mean": 2.43}, {"site": "F", "mean": -1.27, "tensor": [[-1.27, 0.03, -0.03], [0.03, -1.27, -0.03], [-0.03, -0.03, -1.27]]}], "infrared_active_frequencies_cm-1": [99, 111, 146, 169, 191, 191, 229, 246, 259], "permittivity_that_each_adds": [0.0, 0.01, 0.03, 0.0, 3.43, 1.73, 0.02, 0.04, 0.01], "other_optical_frequencies_cm-1": [100, 129, 142, 155, 166, 168, 179, 182, 204, 254, 254, 265, 308, 315, 327], "highest_polar_longitudinal_frequency_cm-1": 351}, "structure": {"cell": {"a": 6.097, "c": 12.177}, "sites": [["Ba", "2a", 0, 0, 0], ["Ba", "4d", 0, 0.5, 0.25], ["Sr", "2b", 0, 0, 0.5], ["F", "16m", 0.2416, 0.2416, 0.3788]], "relaxed_in": "r²SCAN", "starting_structure": "a calculated one, made by putting other elements into a structure from the Materials Project or the Crystallography Open Database and relaxing it with the learned potential PET-OMat"}, "ground_state": {"method": "r²SCAN", "program": "dft", "energy_above_hull_meV_per_atom": 10, "magnetic_order": "none"}, "notes_on_the_results": {"notes": ["Of the 5.28 that the ions add to the mean permittivity, 3.43 comes from the vibration at 191 cm⁻¹ (kinetic energy 75% F, 13% Ba and 11% Sr) and 1.73 from that at 191 cm⁻¹ (75% F, 14% Ba and 11% Sr). The polar vibrations' mean frequency, weighted by what each adds and taken over inverse squares, is 192 cm⁻¹.", "The lowest optical vibration's kinetic energy is 86% Ba and 11% Sr, and the highest one's 100% F.", "The structure's symmetry forbids piezoelectricity."]}, "run_times": {"this_property": ["r²SCAN DFPT Γ-point phonons, permittivity and Born charges with their ground state (12 atoms, 75 k-points, further k-points of its own for the field's response): 31 s on 16 vCPUs (Intel Xeon)."]}}